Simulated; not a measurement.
{"formula": "Fe4Te3Se", "space_group": "Cmm2", "property": "magnetic ordering temperature, exchange couplings and magnons", "method": {"name": "r²SCAN linear response, with a classical Monte Carlo", "program": "The DFT code and UppASD 6.0.2", "known_error": "On insulators it came within a fifth of the measured ordering temperature for 10 of 16 in our first test, but within a quarter for only 3 of 11 in a second, where it gave 0.5 to 5 times the measured one."}, "notes": ["The spins are turned slightly, with all the electrons free to relax, and the energy is mapped on E = −Σ J e·e over pairs of unit vectors, so a positive J favours parallel spins.", "The response is on a k-mesh of 72 points, with 172 empty bands and a smearing of 0.05 eV.", "The Curie–Weiss temperature is much rougher than an ordering temperature, and can have the wrong sign where couplings compete.", "With the same couplings, quantum spins S would have mean-field and Curie–Weiss temperatures (S + 1)/S times as large as these classical ones.", "For Cr, Mn, Fe and Ni, r²SCAN's couplings are about 1.1 to 1.7 times too strong (judging by Alaei et al., arXiv:2504.15764). Classical spins order too low, which partly hides that in the temperature.", "An element's sites are numbered as they come in the structure.", "The values leave out spin–orbit coupling.", "The remaining notes are on the crystal's structure and ground state.", "In square sheets of Fe in tetrahedra, r²SCAN gives moments that are too large, and often a gap. Real crystals with such sheets are mostly metals, with smaller moments or, as in FeSe and LiFeAs, no magnetic order.", "r²SCAN+rVV10 can choose the wrong magnetic order, or give one to a crystal that really has none."], "caution": "Some of these results are doubtful; see the notes after them.", "structure": {"cell": {"a": 5.472, "b": 5.824, "c": 12.073}, "sites": [["Fe", "4c", 0.25, 0.25, 0], ["Fe", "4c", 0.25, 0.25, 0.4825], ["Te", "2a", 0, 0, 0.1386], ["Te", "2a", 0, 0, 0.6215], ["Te", "2b", 0, 0.5, 0.861], ["Se", "2b", 0, 0.5, 0.3675]], "relaxed_in": "r²SCAN+rVV10", "starting_structure": "a calculated one from the Materials Project"}, "values": {"neel_temperature_K": null}, "ground_state": {"method": "r²SCAN+rVV10", "program": "dft", "energy_above_hull_meV_per_atom": 1, "magnetic_order": "antiferromagnetic"}, "notes_on_the_results": {"notes": ["None of the figures below is given as a value, since r²SCAN gives its sheets of Fe a gap and moments that are probably false, and with those it orders FeTe at ten times its measured temperature.", "In this calculation it is an insulator, with a gap of 0.46 eV. That is judged on a k-mesh, between whose points so narrow a gap may close. Its spins are Fe1 3.28 and Fe2 3.33 μB, with what they induce around them.", "The chief couplings in meV, each with the first atom's number of such neighbours and how their spins lie: Fe1–Fe1 +41.5 (2 at 2.74 Å, parallel), −85.6 (2 at 2.91 Å, opposed), −16.1 (4 at 4.00 Å, opposed); Fe2–Fe2 +31.1 (2 at 2.74 Å, parallel), −93.8 (2 at 2.91 Å, opposed), −23.2 (4 at 4.00 Å, opposed); Fe1–Fe2 −0.6 (2 at 6.82 Å, opposed), −0.5 (2 at 7.99 Å, opposed).", "All of one atom's couplings add up to: Fe1 +340, Fe2 +365 meV. In such a sum each counts as positive where it favours this order. The model fades them out between 7 and 14 Å, and each sum is of the faded ones, though the chief couplings are given whole. In the model, parallel spins lie 270 meV per spin above this order, with the structure held.", "In the model this order is stable against every small turn, so no spiral, canting or other order lies lower.", "In a classical Monte Carlo (UppASD) it orders at 776 K, against 1400 K in mean field. In one direction its order has next to no stiffness, since its layers or chains are hardly coupled or since couplings cancel, and a lone layer or chain of such spins never quite orders. So the Monte Carlo's figure is only an estimate: the temperature at which the order spreads across the finite sample that was simulated, or across one of its layers. Whether and where the real crystal orders would depend on its anisotropy and on quantum fluctuations, which are left out. The Curie–Weiss temperature is −724 K for these classical spins.", "Magnons, by UppASD's linear spin-wave theory without anisotropy: their band is 253 meV wide, and long waves travel at 77 km/s in the fastest direction and 13 in the slowest.", "The remaining notes are on the crystal's structure and ground state.", "The crystal's relaxation began in space group P4mm with 8 atoms in the primitive cell, and didn't keep that symmetry."]}, "run_times": {"this_property": ["r²SCAN single point (16 atoms, 48 k-points, spin-polarised, light settings): 31 s on 4 vCPUs (Intel Xeon).", "r²SCAN single point with exchange couplings (16 atoms, 72 k-points, spin-polarised): 25 min on 16 vCPUs (Intel Xeon).", "UppASD, classical Heisenberg Monte Carlo temperature scan with the model's ground state and spin waves (8 spins and 984 couplings per cell, supercells of some thousands of spins): 85 s on 16 vCPUs (AMD EPYC).", "Together these used 7.0 vCPU-hours."]}}